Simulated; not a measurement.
{"formula": "IrP3", "space_group": "Im-3", "property": "point defect", "of": {"defect": "N on P's site"}, "method": {"name": "r²SCAN supercell at one k-point, searched from several starting structures in PBEsol, corrected for its size, and set against HSE06's band edges", "program": "VASP 6.6.1, with our DFT code for the band edges and the permittivity, and pydefect 0.10.1 for the correction", "known_error": "This sort of defect wasn't checked systematically, but donors' levels deeper than 0.1 eV were 0.4 eV from measured ones on average, and anion vacancies' 0.6 eV; formation energies were 0.5 eV off for Schottky and Frenkel pairs, nearly all in halides, and a like calculation of neutral oxygen vacancies was 0.8 eV off."}, "notes": ["N₂ is taken as no richer than at 1000 K and 1 bar, and all else is at 0 K.", "An electron that might trap itself beside it wasn't sought. Only the nearest neighbours are listed, so longer bonds may be left out."], "caution": "Some of these results are doubtful; see the notes after them.", "structure": {"cell": {"a": 8.043}, "sites": [["Ir", "8c", 0.25, 0.25, 0.25], ["P", "24g", 0, 0.1392, 0.3542]], "relaxed_in": "r²SCAN", "starting_structure": "a calculated one from the Materials Project"}, "values": {"host_band_gap_eV": 0.72, "stable_charges": [0, -1, -2], "transition_levels": [{"charges": "0/-1", "above_valence_band_eV": 0.09, "below_conduction_band_eV": 0.64}, {"charges": "-1/-2", "above_valence_band_eV": 0.5, "below_conduction_band_eV": 0.22}], "formation_energy_with_fermi_level_at_valence_band_top_eV": {"0": 3.04, "-1": 3.13, "-2": 3.63}, "formation_energy_with_fermi_level_in_mid_gap_eV": 2.77, "growth_for_these_energies": {"favours_the_defect": "most", "chemical_potentials_from_elements_at_0_K_eV": {"N": -1.03, "P": -0.5}, "in_equilibrium_with": ["N₂ gas at 1000 K and 1 bar", "solid IrP₂ from the Materials Project"]}, "unpaired_electrons": {"0": 0, "-1": 1, "-2": 0}, "capture_of_a_carrier": {"charge_before": -2, "captures": "hole", "zero_phonon_line_eV": 0.5, "relaxation_energy_eV": 0.29, "mean_phonon_energy_meV": 30, "huang_rhys_factor": 9.5, "classical_barrier_to_nonradiative_capture_eV": 0.04, "emission_peak_if_radiative_eV": null, "emission_width_at_300_K_eV": null}}, "ground_state": {"method": "r²SCAN", "program": "our DFT code", "energy_above_hull_meV_per_atom": 0, "magnetic_order": "none"}, "notes_on_the_results": {"notes": ["Charges from +2 to −2 were calculated, in a supercell of 64 atoms whose images lie 11.4 Å apart. There, at one mean-value k-point, away from Γ, VASP relaxed 15 defect structures with PBEsol, and then, with r²SCAN, the best at each charge that the defect held. A relaxation stops, often at its first step in the second functional, once it is predicted to gain under 4 meV more in the first or 8 meV in the second, and that gain is counted. One that runs out of steps may have up to 50 meV left. The size correction (after Kumagai and Oba) uses a static permittivity of 15.9.", "Aligned by the mean electrostatic potential, HSE06's valence-band top lies 0.25 eV below r²SCAN's, and its conduction-band bottom 0.16 eV above r²SCAN's, whose gap is 0.31 eV with the supercell's settings. These values leave out spin–orbit coupling, which widens the ground state's gap by 0.06 eV. Unless it is said below, a deep level stays put while those edges move, so its depth changes by that edge's shift.", "At a charge of 0, it has 2 P at 1.84 to 1.93 Å and 2 Ir at 2.52 Å, where P had 2 P at 2.24 to 2.35 Å and 2 Ir at 2.35 Å, and lies 0.3 Å off the site. At a charge of −1, with one unpaired electron and 48% of the atoms' spin on one P, it has 1 P at 1.64 Å and 2 Ir at 2.27 Å, where P had 2 P at 2.24 to 2.35 Å and 2 Ir at 2.35 Å (of which 1 P is now 3.37 Å away), and lies 0.7 Å off the site. At a charge of −2, it has 1 P at 1.65 Å and 2 Ir at 2.27 Å, where P had 2 P at 2.24 to 2.35 Å and 2 Ir at 2.35 Å (of which 1 P is now 3.17 Å away), and lies 0.7 Å off the site.", "At a charge of −2 the defect can capture a hole from the valence-band top, which frees 0.50 eV. The atoms then move, by 2.0 amu^½ Å in mass-weighted distance, and give 0.29 eV to phonons, so the emission peaks at 0.21 eV. Of that relaxation, 0.03 eV is the correction for the cell's size, mostly for the ions' polarisation beyond it. The motion and its forces are only those within the cell. By the forces that set off that motion, the phonons' mean energy is 30 meV, and so the Huang–Rhys factor is 9.5. That makes the band 0.22 eV wide at half its height in the cold, and 0.30 eV at 300 K. The two states' parabolas cross 0.04 eV up, which is the classical barrier to capture without light. Any error in HSE06's gap passes into these energies. Stiff modes rule the phonons' mean energy, so the Huang–Rhys factor is a lower bound. By these energies so much of what the capture frees goes to phonons that it would hardly give light, so its peak and width are only for information. In our tests in GaN, this method's emission peaks were 0.15 to 0.9 eV too low.", "That near the conduction-band bottom, and at so high a charge, (−1/−2) may not lie in the gap at all, given the error of the correction for the cell's size.", "The remaining notes are on the crystal's structure and ground state.", "In r²SCAN, a gap as narrow as this crystal's is often half the real one, or less."]}, "run_times": {"this_property": ["Our DFT code, r²SCAN single point (16 atoms, 32 k-points): 8 s on 4 vCPUs (AMD EPYC).", "Our DFT code, HSE06 single point with band energies (16 atoms, 4×4×4 k-mesh, bands at 2 k-points): 63 s on 16 vCPUs (AMD EPYC).", "Our DFT code, r²SCAN single point with band energies (16 atoms, 5×5×5 k-mesh, bands at 4 k-points): 10 s on 4 vCPUs (AMD EPYC).", "Our DFT code, r²SCAN DFPT Γ-point phonons, permittivity and Born charges with their ground state (16 atoms, 6×6×6 k-mesh, further k-points of its own for the field's response): 79 s on 16 vCPUs (AMD EPYC).", "pydefect, finite-size charge corrections, 18 runs: 2 to 3 s each on 4 vCPUs (AMD EPYC), summing to 39 s.", "Its runs, timed or not, include those on the perfect crystal, and any on an element, but not those behind its hull of competing phases."]}}